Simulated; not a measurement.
{"material": "amorphous SiO₂/largely crystalline HfO₂ with an oxide layer of 50% Ca and 50% Zr", "family": "dipole layers between amorphous silica and largely crystalline hafnia", "design": {"dopant": "Zr", "codopant": "Ca", "share": 50}, "added_cations_1e14_per_cm2": {"Ca": 3.63, "Zr": 3.63}, "method": "Learned potentials made this structure. NEP89 quenched the two films, and PET-MAD relaxed them, and then, with every mass set to 25 u, melted the middle of the stack at 5000 K, held it at 3200 K for 4.5 ps, cooled it to 1400 K in 9 ps and then to 100 K, and relaxed it. r²SCAN at 500 eV (PAW, Γ point, dipole correction) then relaxed it for up to 12 steps, towards 0.12 eV/Å. Atoms tagged 0 stayed where the potentials put them, and those tagged 2 moved as one body. The undoped stacks' and crystalline oxides' values were calculated beforehand in the DFT code, with the same PAW files. A threshold shift is the vacuum step of a blank, which is the same stack with a layer of HfO₂, less this stack's.", "check_against_measurements": "This method missed its check: for six elements, differences between mean shifts were 0.32 V off, where 0.25 was allowed and predicting no change gives 0.44. That supports a large change's direction, and not its size. The other quantities are unchecked. No measured shift was compared for Ca. No measured shift was compared for Zr.", "limits": "There is no silicon channel, gate metal or fixed charge, and the layer was put at the interface by hand. The potentials have no explicit long-range electrostatics. PET-MAD's energies favour large dipoles more than r²SCAN's do, so it probably exaggerates differences between layers. The slab's free faces can set its gap. The melt's height is fixed by an assumed volume for each oxide, which the added thickness mostly repeats.", "note": "This is one small glass. Its step scatters from glass to glass by 0.6 to 1.2 V, depending on the layer, so only the mean of many is a prediction. A state's shares are as the DFT code divides it among the atoms, and another division would give other shares.", "zero_of_the_shifts": "The blank only adds HfO₂ to HfO₂, which should shift nothing, yet its vacuum step lies 0.26 ± 0.05 V from that of the stack with no layer, for an unknown cause. So the zero of these shifts is unsure by about that much, and those from the blank were mostly more negative than the measured ones.", "threshold_shift_of_all_cells_V": {"mean": -0.482, "standard_error": 0.075, "cells": 127, "mean_from_the_stack_with_no_layer": -0.213}, "r2SCAN": {"vacuum_step_hafnia_less_silica_eV": -0.492, "slab_gap_eV": 4.156, "highest_filled_state_shares": {"O": 0.95, "Si": 0.0, "Hf": 0.03, "Ca": 0.02, "Zr": 0.0}, "lowest_empty_state_shares": {"O": 0.63, "Si": 0.18, "Hf": 0.06, "Ca": 0.03, "Zr": 0.1}, "threshold_shift_V": -0.256, "largest_force_left_eV_per_angstrom": 0.105, "dopants": {"Ca": {"effective_coordination_number": 4.88, "oxygen_bond_angstrom": 2.345, "share_of_its_oxygens_on_Si": 0.16, "share_of_its_oxygens_on_Hf": 0.74}, "Zr": {"effective_coordination_number": 5.1, "oxygen_bond_angstrom": 2.078, "share_of_its_oxygens_on_Si": 0.33, "share_of_its_oxygens_on_Hf": 0.56}}, "Si_O_Si_bridges": 44, "oxygens_on_one_Si": 8, "O_O_bonds": 0}, "structure_from_the_learned_potentials": {"cell_angstrom": [10.5, 10.5, 29.0], "elements": "O Si Si O Si Si O O O O O O O O Si Si O Si O O Si O Si O O O O O O O O O Si Si Si Si O Si O O O O O O O O O Si Si Si O O Si O Si Si Si O O Si O Si O O O O O O O O Si O O O O Hf O Hf Hf O O Hf O O Hf O O O O O O O O O Hf O O O O Hf Hf O Hf Hf Hf O O Hf O Hf O O Hf Hf Hf O Hf O Hf Hf O Hf O O O O O O O O O O O O Hf O O Hf O O Hf Hf O O O Ca Ca O Zr O O O O O O O Ca Zr Zr Ca O O Zr O", "tags": "00111101010010011110101010000111100000111001111110000100010111100000100121211221211121122222111212121221122221222221121211111112212111122221121211111111111111111111", "positions_angstrom": [[3.792, 8.636, 7.712], [7.759, 6.128, 5.979], [8.584, 0.995, 8.714], [6.26, 7.629, 12.735], [10.23, 8.862, 8.785], [1.939, 9.07, 10.748], [2.529, 9.743, 5.783], [3.93, 5.291, 9.859], [0.84, 8.974, 7.586], [9.634, 7.378, 8.999], [9.82, 1.981, 8.114], [0.315, 0.647, 6.094], [0.449, 9.332, 10.149], [5.934, 2.507, 5.688], [5.158, 8.145, 8.453], [4.971, 2.027, 12.221], [7.972, 3.728, 11.804], [3.149, 1.05, 9.183], [4.077, 3.333, 11.978], [5.305, 6.587, 8.071], [8.885, 0.935, 14.604], [7.894, 6.068, 7.59], [2.956, 6.063, 10.913], [7.062, 10.428, 5.642], [6.399, 3.369, 9.684], [6.581, 5.103, 5.53], [7.075, 1.338, 7.84], [5.059, 8.904, 5.405], [7.426, 7.683, 5.57], [5.348, 8.103, 10.109], [1.882, 9.274, 12.333], [5.336, 1.289, 10.848], [7.339, 4.417, 10.504], [0.003, 4.905, 6.118], [1.467, 10.311, 6.867], [2.9, 5.617, 5.912], [6.392, 8.9, 7.71], [5.436, 4.038, 5.996], [2.242, 7.441, 10.411], [4.105, 6.646, 11.956], [7.67, 1.201, 10.016], [0.161, 3.307, 5.964], [8.515, 2.015, 5.792], [6.482, 5.752, 10.885], [7.558, 0.1, 14.176], [10.274, 0.175, 14.206], [2.613, 2.337, 10.074], [7.605, 3.422, 13.34], [6.079, 1.75, 9.434], [7.073, 1.446, 6.222], [10.377, 5.223, 7.716], [4.625, 1.343, 8.42], [3.629, 8.592, 6.076], [8.679, 4.915, 9.744], [6.535, 8.962, 6.071], [9.963, 1.967, 6.494], [4.356, 5.309, 8.335], [1.705, 2.412, 12.61], [9.2, 5.596, 5.396], [2.513, 3.205, 11.476], [2.995, 10.139, 10.061], [5.617, 7.033, 11.366], [9.057, 9.972, 8.481], [1.372, 5.433, 5.444], [4.016, 4.548, 5.325], [2.956, 5.472, 7.537], [5.168, 4.098, 7.611], [2.117, 0.875, 7.941], [8.712, 2.474, 14.029], [3.246, 7.139, 5.504], [9.157, 5.873, 8.569], [4.258, 0.937, 13.214], [4.234, 7.454, 23.675], [2.94, 3.504, 15.053], [0.736, 10.268, 23.63], [0.797, 3.015, 17.632], [0.94, 1.89, 16.003], [0.736, 3.648, 22.14], [4.236, 8.9, 22.153], [0.181, 1.316, 18.7], [5.988, 5.063, 21.659], [5.198, 6.918, 17.304], [6.176, 2.262, 15.872], [4.172, 3.771, 20.14], [4.235, 3.648, 22.143], [7.806, 8.906, 19.956], [7.407, 4.86, 14.05], [5.988, 10.313, 21.669], [0.735, 5.014, 23.616], [7.733, 10.268, 23.63], [7.738, 5.015, 23.616], [2.486, 5.062, 21.66], [7.775, 4.03, 20.01], [4.14, 8.994, 20.05], [2.567, 4.896, 19.33], [7.733, 2.21, 23.671], [6.756, 6.311, 18.522], [7.733, 7.455, 23.674], [2.03, 4.802, 11.379], [5.985, 6.31, 23.246], [8.086, 7.883, 17.989], [4.234, 2.208, 23.674], [0.736, 8.902, 22.156], [9.526, 4.92, 19.466], [7.568, 6.855, 14.144], [2.486, 2.534, 21.858], [9.486, 7.787, 21.864], [7.735, 8.901, 22.154], [9.484, 10.314, 21.674], [5.884, 4.794, 19.547], [5.985, 7.787, 21.863], [2.485, 10.314, 21.671], [9.485, 6.309, 23.246], [9.484, 1.067, 23.255], [2.485, 6.31, 23.246], [0.7, 9.233, 20.08], [2.352, 8.362, 19.235], [0.735, 2.21, 23.67], [9.418, 10.477, 19.573], [5.985, 1.063, 23.252], [1.63, 6.617, 19.526], [0.27, 10.353, 16.537], [1.986, 7.299, 14.142], [8.977, 0.976, 16.228], [4.277, 6.019, 18.906], [3.453, 7.998, 17.357], [2.86, 2.873, 18.081], [9.484, 2.535, 21.86], [4.239, 10.266, 23.627], [4.565, 5.393, 16.184], [4.236, 5.014, 23.616], [5.799, 3.585, 18.027], [4.961, 9.427, 15.275], [0.782, 3.844, 19.922], [5.987, 10.07, 19.42], [9.486, 5.062, 21.658], [5.984, 2.535, 21.859], [7.734, 3.649, 22.141], [2.486, 7.788, 21.863], [1.918, 9.998, 17.903], [3.612, 9.989, 16.733], [2.485, 1.065, 23.253], [6.153, 8.798, 17.897], [0.735, 7.454, 23.674], [7.579, 0.868, 19.235], [3.698, 8.581, 13.523], [2.667, 1.157, 19.622], [1.53, 4.908, 17.512], [2.254, 1.711, 14.459], [9.46, 3.814, 17.808], [9.414, 6.664, 18.701], [4.558, 0.483, 18.321], [9.392, 9.454, 17.887], [2.128, 10.112, 15.206], [7.255, 7.263, 16.058], [9.293, 7.447, 13.555], [7.696, 2.417, 17.577], [4.419, 3.228, 16.587], [5.745, 0.729, 14.726], [2.35, 5.669, 15.572], [3.886, 1.326, 15.807], [0.046, 8.515, 15.86], [0.478, 8.536, 13.964], [6.232, 2.47, 13.182]]}, "structure_after_r2SCAN": {"cell_angstrom": [10.5, 10.5, 29.0], "elements": "O Si Si O Si Si O O O O O O O O Si Si O Si O O Si O Si O O O O O O O O O Si Si Si Si O Si O O O O O O O O O Si Si Si O O Si O Si Si Si O O Si O Si O O O O O O O O Si O O O O Hf O Hf Hf O O Hf O O Hf O O O O O O O O O Hf O O O O Hf Hf O Hf Hf Hf O O Hf O Hf O O Hf Hf Hf O Hf O Hf Hf O Hf O O O O O O O O O O O O Hf O O Hf O O Hf Hf O O O Ca Ca O Zr O O O O O O O Ca Zr Zr Ca O O Zr O", "tags": "00111101010010011110101010000111100000111001111110000100010111100000100121211221211121122222111212121221122221222221121211111112212111122221121211111111111111111111", "positions_angstrom": [[3.792, 8.636, 7.712], [7.759, 6.128, 5.979], [8.591, 0.992, 8.725], [6.353, 7.584, 12.715], [10.244, 8.858, 8.798], [1.979, 9.05, 10.741], [2.529, 9.743, 5.783], [3.95, 5.261, 9.859], [0.84, 8.974, 7.586], [9.626, 7.381, 8.998], [9.82, 1.981, 8.114], [0.315, 0.647, 6.094], [0.481, 9.306, 10.154], [5.934, 2.507, 5.688], [5.158, 8.145, 8.453], [5.01, 1.992, 12.224], [7.989, 3.677, 11.758], [3.155, 1.05, 9.184], [4.12, 3.302, 11.985], [5.305, 6.587, 8.071], [8.937, 0.857, 14.558], [7.894, 6.068, 7.59], [3.0, 6.046, 10.927], [7.062, 10.428, 5.642], [6.406, 3.368, 9.651], [6.581, 5.103, 5.53], [7.075, 1.338, 7.84], [5.059, 8.904, 5.405], [7.426, 7.683, 5.57], [5.381, 8.105, 10.103], [1.939, 9.243, 12.321], [5.355, 1.268, 10.835], [7.355, 4.397, 10.481], [0.003, 4.905, 6.118], [1.467, 10.311, 6.867], [2.9, 5.617, 5.912], [6.392, 8.9, 7.71], [5.436, 4.038, 5.996], [2.298, 7.424, 10.394], [4.166, 6.632, 11.944], [7.68, 1.206, 10.016], [0.161, 3.307, 5.964], [8.515, 2.015, 5.792], [6.509, 5.742, 10.832], [7.604, 0.035, 14.127], [10.322, 0.086, 14.175], [2.639, 2.339, 10.07], [7.671, 3.354, 13.303], [6.082, 1.751, 9.433], [7.073, 1.446, 6.222], [10.377, 5.223, 7.716], [4.625, 1.343, 8.42], [3.629, 8.592, 6.076], [8.701, 4.89, 9.725], [6.535, 8.962, 6.071], [9.963, 1.967, 6.494], [4.356, 5.309, 8.335], [1.743, 2.361, 12.599], [9.2, 5.596, 5.396], [2.552, 3.184, 11.493], [3.013, 10.131, 10.04], [5.672, 7.025, 11.353], [9.071, 9.972, 8.502], [1.372, 5.433, 5.444], [4.016, 4.548, 5.325], [2.956, 5.472, 7.537], [5.168, 4.098, 7.611], [2.117, 0.875, 7.941], [8.794, 2.389, 13.944], [3.246, 7.139, 5.504], [9.157, 5.873, 8.569], [4.307, 0.884, 13.197], [4.25, 7.377, 23.656], [2.976, 3.423, 15.031], [0.752, 10.191, 23.611], [0.824, 2.931, 17.611], [0.99, 1.795, 15.986], [0.752, 3.572, 22.121], [4.252, 8.823, 22.134], [0.171, 1.207, 18.636], [6.004, 4.986, 21.64], [5.225, 6.833, 17.283], [6.233, 2.213, 15.839], [4.187, 3.679, 20.12], [4.251, 3.571, 22.123], [7.831, 8.812, 19.932], [7.497, 4.791, 14.024], [6.003, 10.236, 21.65], [0.751, 4.937, 23.596], [7.749, 10.191, 23.611], [7.754, 4.938, 23.596], [2.502, 4.985, 21.64], [7.793, 3.942, 19.985], [4.164, 8.929, 20.024], [2.587, 4.818, 19.309], [7.749, 2.133, 23.652], [6.761, 6.237, 18.519], [7.749, 7.378, 23.655], [2.08, 4.787, 11.407], [6.0, 6.233, 23.226], [8.105, 7.792, 17.985], [4.249, 2.131, 23.654], [0.752, 8.825, 22.136], [9.542, 4.826, 19.453], [7.634, 6.78, 14.139], [2.502, 2.457, 21.839], [9.502, 7.71, 21.845], [7.751, 8.824, 22.135], [9.5, 10.237, 21.655], [5.9, 4.703, 19.53], [6.0, 7.71, 21.843], [2.5, 10.238, 21.652], [9.5, 6.232, 23.226], [9.5, 0.99, 23.235], [2.501, 6.233, 23.226], [0.716, 9.15, 20.048], [2.374, 8.294, 19.218], [0.751, 2.133, 23.651], [9.446, 10.372, 19.554], [6.0, 0.986, 23.233], [1.671, 6.545, 19.496], [0.312, 10.286, 16.551], [2.065, 7.232, 14.101], [9.007, 0.908, 16.181], [4.294, 5.902, 18.85], [3.489, 7.928, 17.339], [2.888, 2.783, 18.054], [9.5, 2.458, 21.841], [4.255, 10.189, 23.608], [4.615, 5.306, 16.148], [4.252, 4.937, 23.597], [5.829, 3.488, 18.017], [5.031, 9.368, 15.261], [0.801, 3.752, 19.887], [6.02, 9.984, 19.403], [9.502, 4.985, 21.639], [5.999, 2.458, 21.84], [7.75, 3.572, 22.122], [2.502, 7.711, 21.844], [1.98, 9.954, 17.887], [3.676, 9.922, 16.723], [2.501, 0.988, 23.234], [6.171, 8.71, 17.875], [0.751, 7.377, 23.655], [7.612, 0.772, 19.216], [3.751, 8.559, 13.533], [2.743, 1.096, 19.608], [1.579, 4.817, 17.477], [2.313, 1.632, 14.444], [9.497, 3.745, 17.778], [9.426, 6.57, 18.692], [4.628, 0.426, 18.295], [9.413, 9.363, 17.852], [2.205, 10.037, 15.173], [7.306, 7.175, 16.04], [9.363, 7.357, 13.572], [7.736, 2.339, 17.576], [4.458, 3.151, 16.582], [5.808, 0.674, 14.708], [2.394, 5.592, 15.541], [3.944, 1.256, 15.794], [0.157, 8.442, 15.858], [0.549, 8.464, 13.962], [6.286, 2.42, 13.166]]}, "run_times": ["melt and quench of 2 cells with the learned potential PET-MAD, 64 runs (164 atoms): 1,963 to 5,732 s each on 4 vCPUs (AMD EPYC, Intel Xeon).", "r²SCAN relaxation, 127 runs (164 atoms): 104 to 916 s each on 16 vCPUs (AMD EPYC, Intel Xeon).", "HSE06 single point, 4 runs (164 atoms): 477 to 692 s each on 16 vCPUs (AMD EPYC, Intel Xeon)."]}